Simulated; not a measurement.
{"title": "The residual resistivity of amorphous Mo5Si3", "composition, at.%": {"Mo": 62.5, "Si": 37.5}, "the perfect crystal": "Mo5Si3 (W5Si3 type), I4/mcm (140)", "series": ["The residual resistivity of amorphous Mo–Si", "The residual resistivity of Mo5Si3 (W5Si3 type) as it loses its order", "The residual resistivity of amorphous silicides"], "method": "The Kubo–Greenwood formula, summed by our own script on the levels and velocities of plane-wave PAW DFT in VASP 6.6.1, in r²SCAN, PBEsol and LDA, all on structures that PBEsol relaxed at 400 eV on 2×2×2 k-points. Each method has one self-consistent run on each cell, on 8 other inequivalent k-points, at 400 eV, with a Gaussian smearing of 0.1 eV and the PBE PAW datasets Si and Mo. The runs have no spin, and no moments were tried. A periodic cell conducts perfectly by itself, so each one's conductivity, as a mean over directions, was summed with an added scattering rate η of 0.1 to 0.5 eV (a Lorentzian's half width), and fitted to 1/(ρ + aη) + cη. The result is the cells' mean ρ, and the extrapolation is our own. The atoms are at rest, so it leaves out phonons, as well as grain boundaries, surfaces, spin–orbit coupling and localisation beyond the cell.", "structures found by": "Three glasses of 144 atoms in a cube were quenched on the learned potential PET-MAD-XS, which has no spin, with every mass set to 40 u. Each random packing was held at 4200 K for 4 ps, cooled to 1260 K at a fixed volume, in 20 ps, and then further at zero pressure. The learned potential PET-MAD relaxed its atoms, and PBEsol then relaxed those and its volume. That is a far faster quench than any real one, and a deposited film may be less dense, differently ordered, partly crystalline or of several phases.", "our tests": "We haven't tested the size of the glass's cell, or the speed of its quench.", "lab check": "This method missed its lab check on glasses. r²SCAN (or PBEsol, for one with moments) was off by a factor of 1.5 on average, where our limit for passing is 1.35, against the measured resistivities of 14 amorphous alloys of transition metals with Si, Al or N. It was too low for 12 of them, and sevenfold too low for the richest in Si. It also put two of Ti with Si in the wrong order, among three pairs that differ only in composition. All were of two elements, only one had N, and none had Cu, Ru, Rh, Ir, B, C, O or two transition metals.", "results": {"r²SCAN": {"the residual resistivity, in µΩ·cm": 170, "the same from each cell alone, µΩ·cm": [172, 166, 171], "the same from η of 0.2 to 0.6 eV, µΩ·cm": 167, "states at the Fermi level, per eV and atom": 0.6, "the perfect crystal's states there": 0.48, "energy over the perfect crystal, eV per atom": 0.325}, "PBEsol": {"the residual resistivity, in µΩ·cm": 162, "the same from each cell alone, µΩ·cm": [162, 160, 163], "the same from η of 0.2 to 0.6 eV, µΩ·cm": 160, "states at the Fermi level, per eV and atom": 0.65, "the perfect crystal's states there": 0.54, "energy over the perfect crystal, eV per atom": 0.319}, "LDA": {"the residual resistivity, in µΩ·cm": 160, "the same from each cell alone, µΩ·cm": [160, 159, 161], "the same from η of 0.2 to 0.6 eV, µΩ·cm": 158, "states at the Fermi level, per eV and atom": 0.65, "the perfect crystal's states there": 0.54, "energy over the perfect crystal, eV per atom": 0.319}}, "the methods' range, as % of their mean": 6, "each element's rough share of the states at the Fermi level within the atoms' spheres, in r²SCAN, %": {"Mo": 96, "Si": 4}, "the relaxed cells, in PBEsol": {"density, g/cm³": 8.05, "the perfect crystal's density, g/cm³": 8.35, "swelling over the perfect crystal with as many atoms, % by volume (unsure by 0.5 points or more)": 3.8, "shortest and typical distance from an atom of the first element to the nearest of the second, Å": {"Si–Si": [2.31, 2.55], "Si–Mo": [2.32, 2.46], "Mo–Mo": [2.39, 2.64]}}, "the first cell": {"vectors, Å": [[12.787, 0.0, 0.0], [0.0, 12.787, 0.0], [0.0, 0.0, 12.787]], "atoms, Å": [["Si", 11.06, 11.5, 4.37], ["Si", 8.6, 3.34, 11.21], ["Si", 10.22, 1.61, 2.71], ["Si", 4.62, 8.66, 5.13], ["Si", 2.19, 11.83, 11.56], ["Si", 11.11, 9.31, 7.13], ["Si", 10.1, 11.62, 11.22], ["Si", 9.9, 5.48, 0.0], ["Si", 1.93, 6.1, 12.4], ["Si", 12.55, 1.25, 2.44], ["Si", 8.53, 9.82, 10.72], ["Si", 4.09, 12.59, 1.71], ["Si", 8.91, 8.71, 5.89], ["Si", 6.22, 8.49, 12.46], ["Si", 9.13, 12.18, 2.24], ["Si", 10.46, 5.34, 4.37], ["Si", 12.17, 2.95, 5.89], ["Si", 3.27, 2.27, 12.41], ["Si", 12.49, 7.18, 3.99], ["Si", 4.78, 10.16, 7.33], ["Si", 5.05, 11.83, 5.4], ["Si", 6.89, 2.06, 5.06], ["Si", 6.63, 5.85, 11.95], ["Si", 6.88, 11.29, 3.95], ["Si", 0.29, 11.06, 0.42], ["Si", 6.26, 12.74, 10.11], ["Si", 4.98, 10.22, 0.88], ["Si", 7.52, 3.5, 0.8], ["Si", 3.12, 5.48, 5.87], ["Si", 12.03, 1.95, 9.68], ["Si", 1.85, 3.41, 9.17], ["Si", 8.74, 5.71, 10.45], ["Si", 4.88, 6.36, 9.42], ["Si", 12.1, 1.84, 12.17], ["Si", 7.23, 9.58, 1.98], ["Si", 1.73, 12.28, 9.02], ["Si", 7.5, 6.69, 3.0], ["Si", 1.16, 7.4, 6.04], ["Si", 2.57, 9.74, 8.35], ["Si", 0.68, 12.04, 5.42], ["Si", 12.38, 8.02, 10.43], ["Si", 5.74, 2.31, 7.71], ["Si", 3.82, 5.93, 2.58], ["Si", 11.13, 12.58, 8.66], ["Si", 3.31, 1.74, 2.98], ["Si", 1.92, 9.79, 3.4], ["Si", 12.47, 6.05, 7.48], ["Si", 11.39, 6.07, 2.07], ["Si", 8.68, 0.17, 12.77], ["Si", 7.96, 0.59, 6.93], ["Si", 10.44, 8.14, 0.99], ["Si", 12.13, 4.1, 0.75], ["Si", 5.4, 3.81, 12.05], ["Si", 6.08, 5.72, 7.09], ["Mo", 4.69, 8.83, 9.6], ["Mo", 8.68, 11.93, 8.98], ["Mo", 4.77, 2.08, 10.07], ["Mo", 11.87, 3.58, 3.18], ["Mo", 3.41, 4.41, 0.78], ["Mo", 0.37, 0.95, 7.4], ["Mo", 8.79, 0.27, 4.65], ["Mo", 7.76, 3.68, 6.94], ["Mo", 4.58, 10.35, 3.3], ["Mo", 11.47, 0.97, 4.83], ["Mo", 6.94, 8.7, 4.35], ["Mo", 12.37, 3.8, 8.21], ["Mo", 6.69, 10.34, 9.05], ["Mo", 0.43, 8.33, 8.09], ["Mo", 1.89, 1.41, 10.55], ["Mo", 9.88, 1.24, 10.71], ["Mo", 7.69, 1.79, 9.17], ["Mo", 6.46, 8.2, 7.03], ["Mo", 9.44, 3.0, 4.78], ["Mo", 10.0, 11.45, 6.63], ["Mo", 2.46, 7.52, 10.03], ["Mo", 7.44, 10.83, 6.44], ["Mo", 7.78, 1.87, 2.57], ["Mo", 10.78, 6.45, 9.19], ["Mo", 2.53, 10.83, 1.18], ["Mo", 9.83, 7.83, 11.3], ["Mo", 6.98, 7.6, 10.25], ["Mo", 3.2, 1.47, 8.11], ["Mo", 10.94, 7.18, 6.03], ["Mo", 2.38, 9.72, 5.84], ["Mo", 1.06, 10.1, 10.25], ["Mo", 9.08, 10.24, 3.88], ["Mo", 0.3, 11.69, 2.93], ["Mo", 4.28, 7.04, 12.01], ["Mo", 6.35, 10.81, 11.63], ["Mo", 4.02, 11.58, 9.59], ["Mo", 11.12, 12.66, 0.62], ["Mo", 6.91, 1.6, 11.86], ["Mo", 8.91, 8.95, 8.36], ["Mo", 10.35, 4.65, 6.77], ["Mo", 5.11, 3.49, 3.26], ["Mo", 0.51, 5.13, 5.22], ["Mo", 2.86, 12.2, 3.98], ["Mo", 7.25, 4.38, 4.13], ["Mo", 9.87, 2.75, 0.51], ["Mo", 9.88, 7.77, 3.41], ["Mo", 4.45, 0.02, 12.07], ["Mo", 0.18, 10.99, 7.63], ["Mo", 5.63, 12.63, 7.7], ["Mo", 1.32, 1.66, 4.52], ["Mo", 8.17, 7.27, 0.63], ["Mo", 4.23, 1.44, 5.55], ["Mo", 2.0, 5.65, 8.05], ["Mo", 3.6, 9.74, 11.69], ["Mo", 0.15, 8.58, 1.97], ["Mo", 8.94, 10.28, 0.4], ["Mo", 9.08, 4.85, 2.3], ["Mo", 0.51, 5.63, 10.16], ["Mo", 5.62, 0.57, 3.46], ["Mo", 10.18, 1.73, 7.36], ["Mo", 3.04, 8.2, 1.47], ["Mo", 1.13, 5.81, 2.19], ["Mo", 8.2, 6.28, 5.44], ["Mo", 9.55, 3.76, 8.96], ["Mo", 6.61, 12.14, 1.27], ["Mo", 2.53, 7.39, 4.07], ["Mo", 8.38, 6.26, 8.02], ["Mo", 1.32, 0.64, 0.53], ["Mo", 5.44, 7.84, 2.04], ["Mo", 1.37, 8.59, 12.36], ["Mo", 12.21, 6.55, 12.51], ["Mo", 3.43, 4.66, 10.7], ["Mo", 2.89, 12.04, 6.81], ["Mo", 11.18, 4.09, 11.09], ["Mo", 2.62, 4.09, 3.87], ["Mo", 11.06, 10.09, 9.45], ["Mo", 12.57, 12.39, 10.75], ["Mo", 4.99, 3.8, 5.82], ["Mo", 3.62, 7.63, 7.21], ["Mo", 11.07, 10.32, 2.13], ["Mo", 1.13, 3.6, 11.85], ["Mo", 4.19, 4.28, 8.18], ["Mo", 6.64, 4.33, 9.87], ["Mo", 5.29, 2.08, 1.16], ["Mo", 1.44, 2.99, 1.74], ["Mo", 12.47, 9.52, 5.02], ["Mo", 11.51, 9.67, 12.14], ["Mo", 5.27, 6.3, 4.63], ["Mo", 6.02, 5.26, 1.47], ["Mo", 1.98, 3.17, 6.59]]}, "run_times": ["melting and quenching, on the learned potential PET-MAD-XS, 3 runs (144 atoms): 1,025 to 1,276 s each on 4 vCPUs (AMD EPYC).", "relaxations with the learned potential PET-MAD, and not DFT, 4 runs (144 to 192 atoms): 25 to 55 s each on 4 vCPUs (AMD EPYC, Intel Xeon).", "PBEsol relaxation, in VASP, 9 runs (144 to 192 atoms): 268 to 2,164 s each on 32 vCPUs (AMD EPYC).", "r²SCAN single point with optical matrix elements, in VASP, 6 runs (144 to 192 atoms): 975 to 2,452 s each on 32 vCPUs (AMD EPYC).", "PBEsol single point with optical matrix elements, in VASP, 6 runs (144 to 192 atoms): 580 to 1,764 s each on 32 vCPUs (AMD EPYC, Intel Xeon).", "LDA single point with optical matrix elements, in VASP, 6 runs (144 to 192 atoms): 753 to 1,801 s each on 32 vCPUs (AMD EPYC)."]}